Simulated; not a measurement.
{"formula": "La2Ag2Sn", "space_group": "Immm", "property": "electric field gradients and quadrupole couplings", "method": {"name": "r²SCAN", "program": "dft", "known_error": "In our tests on 74 crystals, 83 quadrupole couplings of various elements lay typically 10% from the measured ones, and within 25% four times in five, though small ones can be far off."}, "notes": ["The gradients are for atoms at rest. Vzz is the tensor's principal value of largest size. A coupling is the size of eQVzz/h, for the isotope's tabulated quadrupole moment Q (Stone, IAEA, INDC(NDS)-0833, 2021).", "Spin–orbit coupling is left out, which can move the gradients at and beside Sn. In our tests it moved some heavy elements' by next to nothing, and Bi's in Bi₂Se₃ by over half."], "caution": "Some of these results are doubtful; see the notes after them.", "values": {"sites": {"La": {"Vzz_1e21_V_per_m2": -4.77, "asymmetry": 0.11, "Vzz_axis": "along a", "isotope": "139La", "quadrupole_coupling_size_MHz": 23.8, "highest_NQR_line_MHz": 5.09}, "Ag": {"Vzz_1e21_V_per_m2": 8.21, "asymmetry": 0.34}, "Sn": {"Vzz_1e21_V_per_m2": -7.67, "asymmetry": 0.42}}}, "structure": {"cell": {"a": 4.614, "b": 6.311, "c": 9.191}, "sites": [["La", "4i", 0, 0, 0.296], ["Ag", "4g", 0, 0.2812, 0], ["Sn", "2b", 0, 0.5, 0.5]], "relaxed_in": "r²SCAN", "starting_structure": "a calculated one from the Alexandria database"}, "ground_state": {"method": "r²SCAN", "program": "dft", "energy_above_hull_meV_per_atom": 90, "magnetic_order": "none"}, "notes_on_the_results": {"notes": ["At Ag and Sn, a coarser mesh of k-points may change the gradient by up to a quarter, or by 0.04 × 10²¹ V/m² where it is small."]}, "run_times": {"this_property": ["r²SCAN single point with electric field gradients (5 atoms, 3,200 k-points): 17 s on 16 vCPUs (AMD EPYC).", "r²SCAN single point with electric field gradients (5 atoms, 1,536 k-points): 28 s on 4 vCPUs (AMD EPYC).", "Together these used 6.4 vCPU-minutes."]}}